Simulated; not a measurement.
{"formula": "Sc3AlO", "space_group": "Cmcm", "property": "electron–phonon coupling and superconductivity", "method": {"name": "Harmonic phonons and their coupling to the electrons by linear response in r²SCAN, without spin–orbit coupling, and then the isotropic Eliashberg equations, with an assumed μ* of 0.13, the conventional value (arXiv:cond-mat/9604124), which we take at the phonons' root mean square energy", "program": "dft", "known_error": "In our tests on 39 superconductors it gave 0.3 to 5.5 times the measured transition temperature, and typically 1.3 times, on 20 its λ was typically 1.5 times the value inferred from experiment, and a few metals that hardly superconduct, or don't, got transitions of up to 12 K."}, "notes": ["The mesh of phonons stands for a supercell 12 Å wide. The electrons' smearing of 0.4 eV, with which the phonons were calculated, can hide a weak charge-density wave. For the sums over the Fermi surface, the phonons and their coupling were interpolated onto a much denser mesh.", "A transition temperature of zero means that none was found down to 0.1 K."], "caution": "Some of these results are doubtful; see the notes after them.", "values": {"electron_phonon_coupling_lambda": 0.32, "lambda_by_the_element_that_moves": {"Sc": 0.21, "Al": 0.07, "O": 0.03}, "three_lowest_branches_share_of_lambda_percent": 23, "most_strongly_coupled_share_of_the_zone_that_gives_half_of_lambda_percent": 40, "superconducting_temperature_K": 0.0, "superconducting_temperature_at_other_mu_star_K": {"0.10": 0.2, "0.16": 0}, "superconducting_temperature_anisotropic_K": 0.0, "sommerfeld_coefficient_with_phonon_enhancement_mJ_per_K2_per_mol_of_formula_units": 9.9, "states_of_both_spins_at_fermi_level_per_eV_per_atom": 0.64, "plasma_energy_eV": 3.3, "root_mean_square_fermi_speed_1e6_m_per_s": 0.34, "coupling_weighted_logarithmic_mean_phonon_energy_meV": 24, "coupling_weighted_root_mean_square_phonon_energy_meV": 28, "lambda_times_mean_square_phonon_energy_meV2": 250, "phonon_energy_below_which_half_of_lambda_lies_meV": 25, "highest_phonon_energy_meV": 51}, "structure": {"cell": {"a": 3.318, "b": 11.557, "c": 8.924}, "sites": [["Sc", "4c", 0, 0.0379, 0.25], ["Sc", "8f", 0, 0.3741, 0.0391], ["Al", "4c", 0, 0.7455, 0.25], ["O", "4a", 0, 0, 0]], "relaxed_in": "r²SCAN", "starting_structure": "a calculated one from the Alexandria database"}, "ground_state": {"method": "r²SCAN", "program": "dft", "energy_above_hull_meV_per_atom": 39, "magnetic_order": "none"}, "notes_on_the_results": {"notes": ["With an eighth of the points on the mesh for the Fermi surface, λ comes out within 1%. The full mesh's density of states is within 3% of the converged one. The phonons' own mesh wasn't refined. At q = (0, 0, 0.5), q = (0, 1, 0), q = (0.5, 0.5, 0) and q = (0.5, 0.5, 0.5) in the reciprocal axes of the cell that is given, where a distortion would double the primitive cell, the phonons are merely interpolated, so an instability there could be missed.", "The remaining notes are on the crystal's structure and ground state.", "The crystal lies 39 meV per atom above another structure of this formula, one from OQMD in space group Pm-3m."]}, "run_times": {"this_property": ["r²SCAN single point, 2 runs (10 atoms): 10 s (81 k-points) and 35 s (600 k-points) on 4 vCPUs (Intel Xeon).", "r²SCAN relaxation (10 atoms, 288 k-points, 2 steps): 11 s on 16 vCPUs (Intel Xeon).", "r²SCAN DFPT electron–phonon coupling with its ground state, Boltzmann resistivity and Eliashberg equations (10 atoms, 270 k-points, 10-point q-mesh, 5,120-point fine k- and q-mesh): 61 min on 60 vCPUs (Intel Xeon).", "Together these used 61 vCPU-hours."]}}